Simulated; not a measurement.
{"formula": "Cs2MnSn3O8", "space_group": "R3m", "property": "electric field gradients and quadrupole couplings", "method": {"name": "r²SCAN+U (U = 1.7 eV on Mn)", "program": "dft", "known_error": "In our tests on 74 crystals, none a known magnet or with a U, 83 quadrupole couplings lay typically 10% from the measured ones, but small ones can be far off, and in four salts with nearly degenerate d orbitals Fe's Mössbauer splittings were mostly 1.6 to 3 times too large."}, "notes": ["The gradients are for atoms at rest. Vzz is the tensor's principal value of largest size. A coupling is the size of eQVzz/h, for the isotope's tabulated quadrupole moment Q (Stone, IAEA, INDC(NDS)-0833, 2021). A site's number counts its element's sites in the structure's order.", "Spin–orbit coupling is left out, which can move the gradients at and beside Sn. In our tests it moved some heavy elements' by next to nothing, and Bi's in Bi₂Se₃ by over half.", "The gradients are those of the magnetic state, whose order, uneven filling of the orbitals or slight distortion can give a site a gradient or an asymmetry that the structure's symmetry forbids. Where it makes a site's atoms differ, the largest is given. An NQR line leaves out the hyperfine field of that order, which would split it.", "The remaining notes are on the crystal's structure and ground state.", "In our tests on oxides of divalent Mn or Ni, the gap in r²SCAN with a U was mostly too narrow, by up to 1.8 eV.", "r²SCAN+U can choose the wrong magnetic order, or give one to a crystal that really has none."], "caution": "Some of these results are doubtful; see the notes after them.", "structure": {"cell": {"a": 6.395, "c": 21.647}, "sites": [["Cs", "3a", 0, 0, 0], ["Cs", "3a", 0, 0, 0.353], ["Mn", "3a", 0, 0, 0.5148], ["Sn", "9b", 0.1662, 0.8338, 0.8348], ["O", "3a", 0, 0, 0.2184], ["O", "3a", 0, 0, 0.7841], ["O", "9b", 0.1597, 0.8403, 0.1217], ["O", "9b", 0.1783, 0.8217, 0.5512]], "relaxed_in": "r²SCAN+U (U = 1.7 eV on Mn)", "starting_structure": "a guess, made by putting other elements into another crystal's structure, and relaxing or resizing it with learned potentials"}, "values": {"sites": {"Cs1": {"Vzz_1e21_V_per_m2": -24.4, "asymmetry": 0.0, "isotope": "133Cs", "quadrupole_coupling_size_MHz": 2.03, "highest_NQR_line_MHz": 0.434}, "Cs2": {"Vzz_1e21_V_per_m2": -23.6, "asymmetry": 0.0, "isotope": "133Cs", "quadrupole_coupling_size_MHz": 1.96, "highest_NQR_line_MHz": 0.42}, "Mn": {"Vzz_1e21_V_per_m2": 5.54, "asymmetry": 0.0, "Vzz_axis": "along c", "isotope": "55Mn", "quadrupole_coupling_size_MHz": 44.2, "highest_NQR_line_MHz": 13.3}, "Sn": {"Vzz_1e21_V_per_m2": 12.4, "asymmetry": 0.01}, "O1": {"Vzz_1e21_V_per_m2": -5.77, "asymmetry": 0.0, "isotope": "17O", "quadrupole_coupling_size_MHz": 3.57, "highest_NQR_line_MHz": 1.07}, "O2": {"Vzz_1e21_V_per_m2": -5.3, "asymmetry": 0.0, "isotope": "17O", "quadrupole_coupling_size_MHz": 3.28, "highest_NQR_line_MHz": 0.983}, "O3": {"Vzz_1e21_V_per_m2": 6.26, "asymmetry": 0.75, "isotope": "17O", "quadrupole_coupling_size_MHz": 3.87, "highest_NQR_line_MHz": 1.07}, "O4": {"Vzz_1e21_V_per_m2": -5.87, "asymmetry": 0.97, "isotope": "17O", "quadrupole_coupling_size_MHz": 3.63, "highest_NQR_line_MHz": 0.964}}}, "ground_state": {"method": "r²SCAN+U", "program": "dft", "energy_above_hull_meV_per_atom": 0, "magnetic_order": "antiferromagnetic"}, "notes_on_the_results": {"notes": ["By Löwdin's projections, Mn's d orbitals hold 5.23 electrons, and dxy + dx²−y² − (dxz + dyz)/2 − dz² is +0.04, with z along the axis of Vzz. These counts move charge from anions to cations, so they compare only between sites with like neighbours, and to about 0.03 electron. A positive imbalance makes Vzz more positive, but uneven p orbitals, which aren't counted, often outweigh it.", "Where the asymmetry is near 1, Vzz's sign and axis say little."]}, "run_times": {"this_property": ["r²SCAN+U single point with electric field gradients (28 atoms, 100 k-points, spin-polarised): 2.9 min on 16 vCPUs (Intel Xeon).", "r²SCAN+U single point (28 atoms, 100 k-points, spin-polarised): 2.8 min on 16 vCPUs (Intel Xeon).", "Together these used 91 vCPU-minutes."]}}